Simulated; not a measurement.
{"formula": "MnNiIr2", "space_group": "P4/mmm", "property": "orbital make-up of the electronic states", "method": {"name": "r²SCAN, with Löwdin's projections of the states", "program": "our DFT code", "known_error": "In our tests on 61 crystals, our DFT code and VASP agreed within 0.05 eV on a centre and 1 point on a share nine times in ten, but another choice of orbitals often changes a share by 10 to 60% of itself, and typically moves a centre by 0.1 eV, or by 0.3 for an early metal's d and 0.7 for a metal's p."}, "notes": ["Our DFT code projects the states on free atoms' orbitals, made orthogonal by Löwdin's method, and our own script averages over energy, so counts and shares are approximate.", "A shell's centre is the mean energy of the middle 80% of its filled states, over all its element's atoms, and its marks are the means around their 10% and 90% points. Its count includes its share of the bonds, so a formally empty shell has one too.", "Energies are from the Fermi level, and states are counted down to −12 eV. A shell may have gaps between its marks, so its centre is a mean and needn't be a level. Weight in a distant band can pull a mark far out, and the centre too.", "Densities of states are of both spins, and are converged to about 5%, except beside narrow peaks and in dips. Those at the Fermi level are averaged over about 0.1 eV, so beside a steep edge they take in its tail.", "The rest of the states lies in shells that aren't named, such as most elements' outer s, or in no orbital, as between the atoms. Most metals' empty p shells aren't projected on, so their neighbours' counts and shares take in part of that weight.", "These states are calculated without spin–orbit coupling, which would split Ir 5d.", "The remaining notes are on the crystal's structure and ground state.", "r²SCAN can give a metal moments that are too large, or that the real one lacks, and can choose the wrong order."], "values": {"filled_shells": {"Mn 3d": {"electrons_per_atom": 5.6, "centre_eV": -3.01, "lower_mark_eV": -5.5, "upper_mark_eV": -0.9}, "Ni 3d": {"electrons_per_atom": 8.7, "centre_eV": -2.14, "lower_mark_eV": -4.4, "upper_mark_eV": -0.8}, "Ir 5d": {"electrons_per_atom": 8.0, "centre_eV": -3.54, "lower_mark_eV": -6.0, "upper_mark_eV": -0.8}}, "states_at_the_fermi_level_per_eV_per_atom": 0.75, "mean_states_per_eV_per_atom_in_ranges_from_the_fermi_level": {"−1.5 to 0 eV": 1.27, "−0.3 to 0 eV": 0.71, "0 to 0.3 eV": 0.87, "0 to 1.5 eV": 0.71}, "shares_at_the_fermi_level_percent": {"Ir 5d": 57, "Ni 3d": 22, "Mn 3d": 12, "the rest": 9}, "states_at_the_fermi_level_per_eV_per_atom_of_its_element": {"Mn 3d": 0.36, "Ni 3d": 0.67, "Ir 5d": 0.85}}, "structure": {"cell": {"a": 3.799, "c": 3.589}, "sites": [["Mn", "1a", 0, 0, 0], ["Ni", "1c", 0.5, 0.5, 0], ["Ir", "2e", 0, 0.5, 0.5]], "relaxed_in": "r²SCAN", "starting_structure": "a calculated one from the Alexandria database"}, "ground_state": {"method": "r²SCAN", "program": "our DFT code", "energy_above_hull_meV_per_atom": 40, "magnetic_order": "ferromagnetic"}, "notes_on_the_results": {"notes": ["Within 1.5 eV of the Fermi level the density of states, per eV and atom and averaged over about 0.1 eV, is highest (1.85) at −1.30 eV. Within 1.5 eV of the Fermi level it is lowest (0.33) at +1.00 eV."]}, "run_times": {"this_property": ["Our DFT code, r²SCAN single point with density of states (4 atoms, 810 k-points, 5,202-point k-mesh for the density of states, spin-polarised): 62 s on 4 vCPUs (AMD EPYC)."]}}